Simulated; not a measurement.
{"series": "Ions by the loss of I from SiHFₙI, in the gas", "what_changes": "the number of F ligands, n", "about": "These values are gathered from the members' own records, and the series may have further members that aren't given here. A pair of members is compared in the methods that have both. The methods disagree on it if two put it in opposite orders, each by more than any stated margin, and it's otherwise too close to tell if one is within that margin. Signs are counted likewise. A percentage is null where the mean size is within the margin. Agreement between methods doesn't show that they're right.", "quantities": [{"quantity": "the threshold at 0 K of dissociative attachment, with the electron on what is lost, in eV", "methods_and_checks": ["A threshold is the least energy that an electron has to bring for the parts at rest, with no barrier or resonance calculated, and a negative one means that the step gives out energy. Single points in PySCF, in a triple-zeta basis with diffuse functions (quadruple zeta for CCSD(T)), on ωB97X-D3(BJ) structures, with a shared spin–orbit shift and, unless the value is vertical, zero-point energy. A member may never have been made. Each ion has the lowest form that any start reached. Other isomers weren't searched for, and may lie lower. Thresholds of attachment aren't checked against measurements."], "members": [{"member": "e⁻ + SiHI → SiH + I⁻", "ωB97M-V": 0.06, "PBE0-D3(BJ)": 0.08, "r²SCAN-D4": 0.03, "B2GP-PLYP-D3(BJ)": 0.07, "CCSD(T)": 0.0}, {"member": "e⁻ + SiHFI → SiHF + I⁻", "ωB97M-V": -1.23, "PBE0-D3(BJ)": -0.82, "r²SCAN-D4": -0.73, "B2GP-PLYP-D3(BJ)": -0.96, "CCSD(T)": -1.14}, {"member": "e⁻ + SiHF2I → SiHF2 + I⁻", "ωB97M-V": 0.41, "PBE0-D3(BJ)": 0.34, "r²SCAN-D4": 0.27, "B2GP-PLYP-D3(BJ)": 0.4, "CCSD(T)": 0.38}], "agreement": {"margin": 0.05, "all methods": {"on_each_member's_sign": {"agree": 2, "disagree": 0, "too_close_to_tell": 1}, "on_each_pair's_order": {"agree": 3, "disagree": 0}}, "PBE0-D3(BJ) against ωB97M-V": {"on_each_member's_sign": {"agree": 3, "disagree": 0}, "on_each_pair's_order": {"agree": 3, "disagree": 0}, "mean_difference": 0.12, "mean_absolute_difference_as_percent_of_the_mean_size": 29.4, "mean_absolute_difference_in_changes_between_members_as_percent_of_their_mean_size": 29.3}, "r²SCAN-D4 against ωB97M-V": {"on_each_member's_sign": {"agree": 2, "disagree": 0, "too_close_to_tell": 1}, "on_each_pair's_order": {"agree": 3, "disagree": 0}, "mean_difference": 0.11, "mean_absolute_difference_as_percent_of_the_mean_size": 39.4, "mean_absolute_difference_in_changes_between_members_as_percent_of_their_mean_size": 39.0}, "B2GP-PLYP-D3(BJ) against ωB97M-V": {"on_each_member's_sign": {"agree": 3, "disagree": 0}, "on_each_pair's_order": {"agree": 3, "disagree": 0}, "mean_difference": 0.09, "mean_absolute_difference_as_percent_of_the_mean_size": 17.1, "mean_absolute_difference_in_changes_between_members_as_percent_of_their_mean_size": 17.1}, "CCSD(T) against ωB97M-V": {"on_each_member's_sign": {"agree": 2, "disagree": 0, "too_close_to_tell": 1}, "on_each_pair's_order": {"agree": 3, "disagree": 0}, "mean_difference": 0.0, "mean_absolute_difference_as_percent_of_the_mean_size": 10.6, "mean_absolute_difference_in_changes_between_members_as_percent_of_their_mean_size": 9.1}}}, {"quantity": "the threshold at 0 K of dissociative ionisation, in eV", "methods_and_checks": ["A threshold is the least energy that an electron has to bring for the parts at rest, with no barrier or resonance calculated, and a negative one means that the step gives out energy. Single points in PySCF, in a triple-zeta basis with diffuse functions (quadruple zeta for CCSD(T)), on ωB97X-D3(BJ) structures, with a shared spin–orbit shift and, unless the value is vertical, zero-point energy. A member may never have been made. Each ion has the lowest form that any start reached. Other isomers weren't searched for, and may lie lower. The check that follows covers only the members that are marked as within it. On 16 measured thresholds of dissociative ionisation (of halomethanes, three hydrides and three carbonyls), ωB97M-V is off by a mean of 0.25 eV (2.1%), which passes the limit of 3% that was set beforehand, as do its trends."], "members": [{"member": "e⁻ + SiHI → SiH⁺ + I + 2 e⁻", "ωB97M-V": 10.71, "PBE0-D3(BJ)": 11.13, "r²SCAN-D4": 11.24, "B2GP-PLYP-D3(BJ)": 10.85, "CCSD(T)": 10.86}, {"member": "e⁻ + SiHFI → SiHF⁺ + I + 2 e⁻", "ωB97M-V": 11.14, "PBE0-D3(BJ)": 11.47, "r²SCAN-D4": 11.49, "B2GP-PLYP-D3(BJ)": 11.28, "CCSD(T)": 11.29}, {"member": "e⁻ + SiHF2I → SiHF2⁺ + I + 2 e⁻", "ωB97M-V": 11.6, "PBE0-D3(BJ)": 11.82, "r²SCAN-D4": 11.82, "B2GP-PLYP-D3(BJ)": 11.67, "CCSD(T)": 11.67}], "agreement": {"margin": 0.05, "all methods": {"on_each_member's_sign": {"agree": 3, "disagree": 0}, "on_each_pair's_order": {"agree": 3, "disagree": 0}}, "PBE0-D3(BJ) against ωB97M-V": {"on_each_member's_sign": {"agree": 3, "disagree": 0}, "on_each_pair's_order": {"agree": 3, "disagree": 0}, "mean_difference": 0.323, "mean_absolute_difference_as_percent_of_the_mean_size": 2.9, "mean_absolute_difference_in_changes_between_members_as_percent_of_their_mean_size": 22.5}, "r²SCAN-D4 against ωB97M-V": {"on_each_member's_sign": {"agree": 3, "disagree": 0}, "on_each_pair's_order": {"agree": 3, "disagree": 0}, "mean_difference": 0.367, "mean_absolute_difference_as_percent_of_the_mean_size": 3.3, "mean_absolute_difference_in_changes_between_members_as_percent_of_their_mean_size": 34.8}, "B2GP-PLYP-D3(BJ) against ωB97M-V": {"on_each_member's_sign": {"agree": 3, "disagree": 0}, "on_each_pair's_order": {"agree": 3, "disagree": 0}, "mean_difference": 0.117, "mean_absolute_difference_as_percent_of_the_mean_size": 1.0, "mean_absolute_difference_in_changes_between_members_as_percent_of_their_mean_size": 7.9}, "CCSD(T) against ωB97M-V": {"on_each_member's_sign": {"agree": 3, "disagree": 0}, "on_each_pair's_order": {"agree": 3, "disagree": 0}, "mean_difference": 0.123, "mean_absolute_difference_as_percent_of_the_mean_size": 1.1, "mean_absolute_difference_in_changes_between_members_as_percent_of_their_mean_size": 9.0}}}, {"quantity": "the threshold at 0 K of dissociative attachment, with the electron on what remains, in eV", "methods_and_checks": ["A threshold is the least energy that an electron has to bring for the parts at rest, with no barrier or resonance calculated, and a negative one means that the step gives out energy. Single points in PySCF, in a triple-zeta basis with diffuse functions (quadruple zeta for CCSD(T)), on ωB97X-D3(BJ) structures, with a shared spin–orbit shift and, unless the value is vertical, zero-point energy. A member may never have been made. Each ion has the lowest form that any start reached. Other isomers weren't searched for, and may lie lower. Thresholds of attachment aren't checked against measurements."], "members": [{"member": "e⁻ + SiHI → SiH⁻ + I", "ωB97M-V": 1.86, "PBE0-D3(BJ)": 1.71, "r²SCAN-D4": 1.57, "B2GP-PLYP-D3(BJ)": 1.84, "CCSD(T)": 1.69}, {"member": "e⁻ + SiHFI → SiHF⁻ + I", "ωB97M-V": 1.07, "PBE0-D3(BJ)": 1.27, "r²SCAN-D4": 1.31, "B2GP-PLYP-D3(BJ)": 1.27, "CCSD(T)": 1.11}, {"member": "e⁻ + SiHF2I → SiHF2⁻ + I", "ωB97M-V": 1.51, "PBE0-D3(BJ)": 1.7, "r²SCAN-D4": 1.76, "B2GP-PLYP-D3(BJ)": 1.71, "CCSD(T)": 1.62}], "agreement": {"margin": 0.05, "all methods": {"on_each_member's_sign": {"agree": 3, "disagree": 0}, "on_each_pair's_order": {"agree": 2, "disagree": 1}}, "PBE0-D3(BJ) against ωB97M-V": {"on_each_member's_sign": {"agree": 3, "disagree": 0}, "on_each_pair's_order": {"agree": 2, "disagree": 0, "too_close_to_tell": 1}, "mean_difference": 0.08, "mean_absolute_difference_as_percent_of_the_mean_size": 12.2, "mean_absolute_difference_in_changes_between_members_as_percent_of_their_mean_size": 44.3}, "r²SCAN-D4 against ωB97M-V": {"on_each_member's_sign": {"agree": 3, "disagree": 0}, "on_each_pair's_order": {"agree": 2, "disagree": 1}, "mean_difference": 0.0667, "mean_absolute_difference_as_percent_of_the_mean_size": 17.6, "mean_absolute_difference_in_changes_between_members_as_percent_of_their_mean_size": 68.4}, "B2GP-PLYP-D3(BJ) against ωB97M-V": {"on_each_member's_sign": {"agree": 3, "disagree": 0}, "on_each_pair's_order": {"agree": 3, "disagree": 0}, "mean_difference": 0.127, "mean_absolute_difference_as_percent_of_the_mean_size": 9.5, "mean_absolute_difference_in_changes_between_members_as_percent_of_their_mean_size": 27.8}, "CCSD(T) against ωB97M-V": {"on_each_member's_sign": {"agree": 3, "disagree": 0}, "on_each_pair's_order": {"agree": 3, "disagree": 0}, "mean_difference": -0.00667, "mean_absolute_difference_as_percent_of_the_mean_size": 7.2, "mean_absolute_difference_in_changes_between_members_as_percent_of_their_mean_size": 35.4}}}]}